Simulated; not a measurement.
{"material": "amorphous Hf₀.₇Nd₀.₃O₁.₃₅N₀.₃₄ on 4H-SiC", "family": "amorphous insulators on GaN and silicon carbide", "design": {"channel": "4H-SiC", "host": "Hf", "guest": "Nd", "share": 0.3, "nitrogen": 0.2}, "what": "one periodic stack of amorphous Hf₀.₇Nd₀.₃O₁.₃₅N₀.₃₄ and 4H-SiC(0001), with two interfaces", "formula": "Hf24Nd10C120H24N14O54Si120", "method": "Quenched from the melt with the learned potential PET-MAD, and partly relaxed in r²SCAN (our DFT code) with the channel's inner planes held. The barriers use this stack's line-up, HSE06 edges for the channel, and dielectric-dependent PBE0 edges for the vibrating glass. The channel is two mirrored halves, whose backs are capped with hydrogen and face each other across a gap.", "check_against_measurements": {"summary": "Barriers for holes were compared with 18 photoemission values from three groups, mostly of simple oxides on GaN. A change of insulator within one group's values was 0.63 eV off, against 1.03 eV for predicting no change, but among the metal oxides alone it was hardly better than predicting no change. Barriers for electrons failed the same check (1.6 eV off, no better than no change), and oxynitrides, the interface's own dipole and the other properties are unchecked.", "properties": {"barrier for holes": {"bar": "missed, with an error in a change of 0.63 eV, where 0.5 was allowed and predicting no change gives 1.03", "least_change_taken_as_resolved": "0.65 eV"}}, "failed": {"barrier for electrons": "an error in a change of 1.63 eV, against a bar of 0.50 and 1.60 for predicting no change"}}, "known_limit": "Against 12 measured cases on GaN and SiC, ten of this method's conduction edges were within about 0.8 eV, as often high as low. MgO's was about 3 eV too low, and that of an oxide of Al and Ti 1.5 eV too high. So a change in the barrier for electrons between insulators was no better than predicting none. Where our DFT code holds a lanthanide's 4f shell in the core, it uses pslibrary's PAW files with an added f projector. That projector was set by agreement with VASP, so a repeat in VASP isn't wholly independent.", "caveats": ["The learned potential treated Nd as La. DFT has Nd with its 4f shell in the core, so the edges leave out any 4f levels.", "By our own rule, a cell is partly crystallised if its cations' strongest Bragg peak is over half a perfect crystal's. Glassy ones have 0.15 to 0.4 of it, and some lie between.", "The hybrid's gaps of these glasses can miss those of real films by about 2 eV either way. Silica's is 9.9 eV against a measured 8.9 (Afanas'ev and Stesmans, 2000), and MgO's barriers on GaN are 2.3 eV for holes and 0.1 for electrons, against a measured 1.2 and 2.8 (Supardan and colleagues, 2019)."], "against_photoemission": "This very pair wasn't compared. In the check's HfO₂ on 4H-SiC, the insulator's conduction edge over the channel's valence edge is 0.23 eV above one group's measured value, and the barrier for holes is 0.57 eV above one group's measured value. Nitrogen moves the valence edge, and this design may miss by another amount.", "quench_ps": 13.8, "partly_crystallised": false, "strongest_bragg_peak_of_the_cations": 0.281, "barriers_ev": {"electrons": 0.144, "holes": 1.353}, "r2scan_gap_at_one_k_point_ev": 2.81, "largest_force_left_ev_angstrom": 0.063, "structure_from_learned_potential": {"lattice_angstrom": [[9.228, 5.328, 0.0], [-9.228, 5.328, 0.0], [0.0, 0.0, 44.846]], "sites_fractional": [["Si", 0.0022, 0.5022, 0.6093], ["Si", 0.1674, 0.8328, 0.6132], ["Si", 0.0018, 0.9993, 0.6091], ["Si", 0.1692, 0.3367, 0.6086], ["Si", 0.3344, 0.6665, 0.6118], ["Si", 0.3362, 0.1663, 0.6126], ["Si", 0.5007, 0.5016, 0.6132], ["Si", 0.6716, 0.8378, 0.6122], ["Si", 0.5029, 0.9985, 0.6141], ["Si", 0.6707, 0.3363, 0.6107], ["Si", 0.8345, 0.6656, 0.6099], ["Si", 0.838, 0.1723, 0.61], ["C", 0.17, 0.6693, 0.5974], ["C", 0.3354, 0.999, 0.5986], ["C", 0.1699, 0.1682, 0.597], ["C", 0.337, 0.5022, 0.5973], ["C", 0.5021, 0.8333, 0.5984], ["C", 0.502, 0.3357, 0.5982], ["C", 0.6667, 0.6677, 0.5982], ["C", 0.8359, 0.0032, 0.5968], ["C", 0.6677, 0.1671, 0.5977], ["C", 0.8346, 0.5003, 0.596], ["C", 0.002, 0.8323, 0.597], ["C", 0.0031, 0.3357, 0.5958], ["Si", 0.1677, 0.6679, 0.5552], ["Si", 0.3338, 0.9996, 0.5559], ["Si", 0.1676, 0.1668, 0.5548], ["Si", 0.3346, 0.5008, 0.5549], ["Si", 0.5001, 0.8335, 0.5557], ["Si", 0.5002, 0.3338, 0.5555], ["Si", 0.666, 0.6666, 0.5554], ["Si", 0.8332, 0.0003, 0.5548], ["Si", 0.666, 0.1663, 0.5553], ["Si", 0.8332, 0.4998, 0.5544], ["Si", 0.0007, 0.833, 0.5549], ["Si", 0.0003, 0.3335, 0.5542], ["C", 0.1667, 0.5, 0.541], ["C", 0.3333, 0.8333, 0.541], ["C", 0.1667, 1.0, 0.541], ["C", 0.3333, 0.3333, 0.541], ["C", 0.5, 0.6667, 0.541], ["C", 0.5, 0.1667, 0.541], ["C", 0.6667, 0.5, 0.541], ["C", 0.8333, 0.8333, 0.541], ["C", 0.6667, 1.0, 0.541], ["C", 0.8333, 0.3333, 0.541], ["C", 0.0, 0.6667, 0.541], ["C", 0.0, 0.1667, 0.541], ["Si", 0.1667, 0.5, 0.4988], ["Si", 0.3333, 0.8333, 0.4988], ["Si", 0.1667, 1.0, 0.4988], ["Si", 0.3333, 0.3333, 0.4988], ["Si", 0.5, 0.6667, 0.4988], ["Si", 0.5, 0.1667, 0.4988], ["Si", 0.6667, 0.5, 0.4988], ["Si", 0.8333, 0.8333, 0.4988], ["Si", 0.6667, 1.0, 0.4988], ["Si", 0.8333, 0.3333, 0.4988], ["Si", 0.0, 0.6667, 0.4988], ["Si", 0.0, 0.1667, 0.4988], ["C", 0.1667, 0.6667, 0.4847], ["C", 0.3333, 0.0, 0.4847], ["C", 0.1667, 0.1667, 0.4847], ["C", 0.3333, 0.5, 0.4847], ["C", 0.5, 0.8333, 0.4847], ["C", 0.5, 0.3333, 0.4847], ["C", 0.6667, 0.6667, 0.4847], ["C", 0.8333, 0.0, 0.4847], ["C", 0.6667, 0.1667, 0.4847], ["C", 0.8333, 0.5, 0.4847], ["C", 0.0, 0.8333, 0.4847], ["C", 0.0, 0.3333, 0.4847], ["Si", 0.1667, 0.6667, 0.4426], ["Si", 0.3333, 0.0, 0.4426], ["Si", 0.1667, 0.1667, 0.4426], ["Si", 0.3333, 0.5, 0.4426], ["Si", 0.5, 0.8333, 0.4426], ["Si", 0.5, 0.3333, 0.4426], ["Si", 0.6667, 0.6667, 0.4426], ["Si", 0.8333, 0.0, 0.4426], ["Si", 0.6667, 0.1667, 0.4426], ["Si", 0.8333, 0.5, 0.4426], ["Si", 0.0, 0.8333, 0.4426], ["Si", 0.0, 0.3333, 0.4426], ["C", 1.0, 0.5, 0.4287], ["C", 0.1667, 0.8333, 0.4287], ["C", 0.0, 0.0, 0.4287], ["C", 0.1667, 0.3333, 0.4287], ["C", 0.3333, 0.6667, 0.4287], ["C", 0.3333, 0.1667, 0.4287], ["C", 0.5, 0.5, 0.4287], ["C", 0.6667, 0.8333, 0.4287], ["C", 0.5, 1.0, 0.4287], ["C", 0.6667, 0.3333, 0.4287], ["C", 0.8333, 0.6667, 0.4287], ["C", 0.8333, 0.1667, 0.4287], ["Si", 1.0, 0.5, 0.3865], ["Si", 0.1667, 0.8333, 0.3865], ["Si", 0.0, 0.0, 0.3865], ["Si", 0.1667, 0.3333, 0.3865], ["Si", 0.3333, 0.6667, 0.3865], ["Si", 0.3333, 0.1667, 0.3865], ["Si", 0.5, 0.5, 0.3865], ["Si", 0.6667, 0.8333, 0.3865], ["Si", 0.5, 1.0, 0.3865], ["Si", 0.6667, 0.3333, 0.3865], ["Si", 0.8333, 0.6667, 0.3865], ["Si", 0.8333, 0.1667, 0.3865], ["C", 0.1667, 0.6667, 0.3724], ["C", 0.3333, 0.0, 0.3724], ["C", 0.1667, 0.1667, 0.3724], ["C", 0.3333, 0.5, 0.3724], ["C", 0.5, 0.8333, 0.3724], ["C", 0.5, 0.3333, 0.3724], ["C", 0.6667, 0.6667, 0.3724], ["C", 0.8333, 0.0, 0.3724], ["C", 0.6667, 0.1667, 0.3724], ["C", 0.8333, 0.5, 0.3724], ["C", 0.0, 0.8333, 0.3724], ["C", 0.0, 0.3333, 0.3724], ["H", 0.1667, 0.6667, 0.3486], ["H", 0.3333, 0.0, 0.3486], ["H", 0.1667, 0.1667, 0.3486], ["H", 0.3333, 0.5, 0.3486], ["H", 0.5, 0.8333, 0.3486], ["H", 0.5, 0.3333, 0.3486], ["H", 0.6667, 0.6667, 0.3486], ["H", 0.8333, 0.0, 0.3486], ["H", 0.6667, 0.1667, 0.3486], ["H", 0.8333, 0.5, 0.3486], ["H", 0.0, 0.8333, 0.3486], ["H", 0.0, 0.3333, 0.3486], ["Si", 0.9925, 0.5022, 0.9994], ["Si", 0.1666, 0.8368, 0.9995], ["Si", 0.9986, 0.0041, 1.0], ["Si", 0.1602, 0.3359, 0.9963], ["Si", 0.3332, 0.6695, 0.0012], ["Si", 0.3306, 0.1679, 0.9998], ["Si", 0.495, 0.4985, 0.9998], ["Si", 0.6699, 0.8386, 0.0015], ["Si", 0.4973, 0.9997, 0.0006], ["Si", 0.6606, 0.3328, 0.0012], ["Si", 0.8313, 0.6706, 0.0007], ["Si", 0.8314, 0.1701, 0.9993], ["C", 0.1645, 0.6689, 0.0135], ["C", 0.3313, 0.0013, 0.0139], ["C", 0.1643, 0.1707, 0.0127], ["C", 0.3291, 0.4996, 0.0132], ["C", 0.4999, 0.8347, 0.0145], ["C", 0.4963, 0.3339, 0.0145], ["C", 0.6635, 0.6668, 0.0139], ["C", 0.8349, 0.0057, 0.0143], ["C", 0.6645, 0.1679, 0.014], ["C", 0.8277, 0.5018, 0.0141], ["C", 0.999, 0.8364, 0.0136], ["C", 0.9968, 0.3362, 0.0132], ["Si", 0.1663, 0.667, 0.0559], ["Si", 0.3328, 0.0001, 0.0561], ["Si", 0.1661, 0.1679, 0.0554], ["Si", 0.332, 0.4992, 0.0557], ["Si", 0.4998, 0.8334, 0.0565], ["Si", 0.4993, 0.3334, 0.0563], ["Si", 0.6659, 0.6662, 0.0562], ["Si", 0.8342, 0.0016, 0.0563], ["Si", 0.6667, 0.167, 0.0562], ["Si", 0.8324, 0.5002, 0.0563], ["Si", 0.0, 0.834, 0.0561], ["Si", 0.9998, 0.3337, 0.0555], ["C", 0.1667, 0.5, 0.0701], ["C", 0.3333, 0.8333, 0.0701], ["C", 0.1667, 1.0, 0.0701], ["C", 0.3333, 0.3333, 0.0701], ["C", 0.5, 0.6667, 0.0701], ["C", 0.5, 0.1667, 0.0701], ["C", 0.6667, 0.5, 0.0701], ["C", 0.8333, 0.8333, 0.0701], ["C", 0.6667, 1.0, 0.0701], ["C", 0.8333, 0.3333, 0.0701], ["C", 0.0, 0.6667, 0.0701], ["C", 0.0, 0.1667, 0.0701], ["Si", 0.1667, 0.5, 0.1123], ["Si", 0.3333, 0.8333, 0.1123], ["Si", 0.1667, 1.0, 0.1123], ["Si", 0.3333, 0.3333, 0.1123], ["Si", 0.5, 0.6667, 0.1123], ["Si", 0.5, 0.1667, 0.1123], ["Si", 0.6667, 0.5, 0.1123], ["Si", 0.8333, 0.8333, 0.1123], ["Si", 0.6667, 1.0, 0.1123], ["Si", 0.8333, 0.3333, 0.1123], ["Si", 0.0, 0.6667, 0.1123], ["Si", 0.0, 0.1667, 0.1123], ["C", 0.1667, 0.6667, 0.1264], ["C", 0.3333, 0.0, 0.1264], ["C", 0.1667, 0.1667, 0.1264], ["C", 0.3333, 0.5, 0.1264], ["C", 0.5, 0.8333, 0.1264], ["C", 0.5, 0.3333, 0.1264], ["C", 0.6667, 0.6667, 0.1264], ["C", 0.8333, 0.0, 0.1264], ["C", 0.6667, 0.1667, 0.1264], ["C", 0.8333, 0.5, 0.1264], ["C", 0.0, 0.8333, 0.1264], ["C", 0.0, 0.3333, 0.1264], ["Si", 0.1667, 0.6667, 0.1684], ["Si", 0.3333, 0.0, 0.1684], ["Si", 0.1667, 0.1667, 0.1684], ["Si", 0.3333, 0.5, 0.1684], ["Si", 0.5, 0.8333, 0.1684], ["Si", 0.5, 0.3333, 0.1684], ["Si", 0.6667, 0.6667, 0.1684], ["Si", 0.8333, 0.0, 0.1684], ["Si", 0.6667, 0.1667, 0.1684], ["Si", 0.8333, 0.5, 0.1684], ["Si", 0.0, 0.8333, 0.1684], ["Si", 0.0, 0.3333, 0.1684], ["C", 1.0, 0.5, 0.1824], ["C", 0.1667, 0.8333, 0.1824], ["C", 0.0, 0.0, 0.1824], ["C", 0.1667, 0.3333, 0.1824], ["C", 0.3333, 0.6667, 0.1824], ["C", 0.3333, 0.1667, 0.1824], ["C", 0.5, 0.5, 0.1824], ["C", 0.6667, 0.8333, 0.1824], ["C", 0.5, 1.0, 0.1824], ["C", 0.6667, 0.3333, 0.1824], ["C", 0.8333, 0.6667, 0.1824], ["C", 0.8333, 0.1667, 0.1824], ["Si", 1.0, 0.5, 0.2246], ["Si", 0.1667, 0.8333, 0.2246], ["Si", 0.0, 0.0, 0.2246], ["Si", 0.1667, 0.3333, 0.2246], ["Si", 0.3333, 0.6667, 0.2246], ["Si", 0.3333, 0.1667, 0.2246], ["Si", 0.5, 0.5, 0.2246], ["Si", 0.6667, 0.8333, 0.2246], ["Si", 0.5, 1.0, 0.2246], ["Si", 0.6667, 0.3333, 0.2246], ["Si", 0.8333, 0.6667, 0.2246], ["Si", 0.8333, 0.1667, 0.2246], ["C", 0.1667, 0.6667, 0.2386], ["C", 0.3333, 0.0, 0.2386], ["C", 0.1667, 0.1667, 0.2386], ["C", 0.3333, 0.5, 0.2386], ["C", 0.5, 0.8333, 0.2386], ["C", 0.5, 0.3333, 0.2386], ["C", 0.6667, 0.6667, 0.2386], ["C", 0.8333, 0.0, 0.2386], ["C", 0.6667, 0.1667, 0.2386], ["C", 0.8333, 0.5, 0.2386], ["C", 0.0, 0.8333, 0.2386], ["C", 0.0, 0.3333, 0.2386], ["H", 0.1667, 0.6667, 0.2625], ["H", 0.3333, 0.0, 0.2625], ["H", 0.1667, 0.1667, 0.2625], ["H", 0.3333, 0.5, 0.2625], ["H", 0.5, 0.8333, 0.2625], ["H", 0.5, 0.3333, 0.2625], ["H", 0.6667, 0.6667, 0.2625], ["H", 0.8333, 0.0, 0.2625], ["H", 0.6667, 0.1667, 0.2625], ["H", 0.8333, 0.5, 0.2625], ["H", 0.0, 0.8333, 0.2625], ["H", 0.0, 0.3333, 0.2625], ["O", 0.6561, 0.9397, 0.7189], ["Hf", 0.755, 0.0217, 0.678], ["N", 0.9216, 0.301, 0.7451], ["N", 0.6326, 0.4928, 0.9111], ["N", 0.3345, 0.1668, 0.6509], ["O", 0.5518, 0.1275, 0.7624], ["Hf", 0.6055, 0.9393, 0.8647], ["Hf", 0.679, 0.5192, 0.6777], ["N", 0.5101, 0.9978, 0.6527], ["O", 0.9955, 0.9983, 0.9623], ["O", 0.8299, 0.6556, 0.6462], ["N", 0.7266, 0.6974, 0.7003], ["O", 0.3813, 0.0474, 0.7066], ["N", 0.0622, 0.1829, 0.8541], ["O", 0.8042, 0.4798, 0.8585], ["O", 0.9666, 0.9474, 0.807], ["O", 0.1158, 0.4658, 0.6977], ["Nd", 0.5406, 0.7128, 0.9324], ["N", 0.6318, 0.1307, 0.8482], ["Hf", 0.035, 0.8866, 0.7654], ["N", 0.1452, 0.342, 0.9578], ["Hf", 0.1141, 0.7111, 0.8083], ["O", 0.5584, 0.7886, 0.7743], ["O", 0.0079, 0.9996, 0.6455], ["O", 0.1706, 0.3291, 0.7769], ["O", 0.1058, 0.5501, 0.8379], ["O", 0.8227, 0.1653, 0.9623], ["Hf", 0.078, 0.2391, 0.7322], ["N", 0.6674, 0.9895, 0.9075], ["O", 0.8395, 0.6807, 0.9628], ["O", 0.9963, 0.4936, 0.645], ["Nd", 0.03, 0.559, 0.7414], ["Hf", 0.0115, 0.8438, 0.9379], ["O", 0.3356, 0.1753, 0.9637], ["O", 0.8056, 0.7945, 0.7611], ["Nd", 0.647, 0.5913, 0.8627], ["O", 0.5119, 0.1823, 0.912], ["Hf", 0.3163, 0.5036, 0.681], ["O", 0.8489, 0.1898, 0.647], ["O", 0.6512, 0.6452, 0.8112], ["O", 0.7184, 0.1873, 0.697], ["Hf", 0.284, 0.2783, 0.8605], ["Hf", 0.1543, 0.5256, 0.9422], ["O", 0.7907, 0.0704, 0.7845], ["Nd", 0.4069, 0.235, 0.7413], ["Hf", 0.1615, 0.178, 0.6692], ["O", 0.2069, 0.911, 0.7909], ["Hf", 0.3054, 0.6224, 0.8621], ["O", 0.3405, 0.4738, 0.8405], ["O", 0.415, 0.6601, 0.7107], ["N", 0.9807, 0.5112, 0.9617], ["O", 0.125, 0.0853, 0.7488], ["Hf", 0.6466, 0.1229, 0.9354], ["O", 0.3356, 0.6723, 0.9637], ["Hf", 0.8004, 0.4918, 0.9357], ["O", 0.0737, 0.8012, 0.7285], ["Nd", 0.9666, 0.8251, 0.6845], ["O", 0.4902, 0.4916, 0.963], ["Nd", 0.9892, 0.2641, 0.8096], ["O", 0.0104, 0.9528, 0.9001], ["O", 0.5638, 0.3503, 0.7899], ["O", 0.2898, 0.295, 0.9043], ["N", 0.2634, 0.316, 0.7051], ["O", 0.4974, 0.5048, 0.6511], ["O", 0.652, 0.3297, 0.9637], ["O", 0.5583, 0.3445, 0.7028], ["O", 0.9522, 0.6686, 0.9106], ["Hf", 0.7033, 0.5513, 0.7802], ["O", 0.5028, 0.3304, 0.8543], ["O", 0.8629, 0.5131, 0.6969], ["O", 0.7494, 0.8967, 0.8444], ["O", 0.159, 0.823, 0.6499], ["N", 0.1711, 0.5761, 0.8974], ["Nd", 0.9927, 0.1552, 0.9225], ["O", 0.5008, 0.9953, 0.9644], ["Hf", 0.0041, 0.5964, 0.8734], ["Nd", 0.3276, 0.8268, 0.685], ["O", 0.5413, 0.5343, 0.7524], ["O", 0.0466, 0.7697, 0.8496], ["O", 0.2032, 0.6306, 0.7803], ["O", 0.1749, 0.3435, 0.6463], ["O", 0.3291, 0.6532, 0.6487], ["Hf", 0.7172, 0.1247, 0.7448], ["O", 0.5072, 0.7001, 0.8801], ["O", 0.6922, 0.8605, 0.6484], ["O", 0.6767, 0.3452, 0.6479], ["N", 0.9606, 0.1003, 0.6971], ["Hf", 0.6459, 0.2862, 0.8758], ["O", 0.6866, 0.8474, 0.9658], ["N", 0.932, 0.6354, 0.7838], ["O", 0.3922, 0.8205, 0.845], ["Hf", 0.45, 0.3211, 0.9321], ["Nd", 0.3735, 0.5561, 0.787], ["Hf", 0.9102, 0.3699, 0.6795], ["O", 0.2454, 0.0811, 0.8459], ["Hf", 0.508, 0.1706, 0.6738], ["O", 0.1634, 0.8461, 0.9626], ["Nd", 0.4571, 0.1106, 0.8127], ["Hf", 0.6153, 0.7344, 0.7311], ["O", 0.8027, 0.332, 0.9102], ["Hf", 0.0317, 0.9794, 0.8509], ["Hf", 0.744, 0.872, 0.7983]]}, "structure_after_r2scan": {"lattice_angstrom": [[9.228, 5.328, 0.0], [-9.228, 5.328, 0.0], [0.0, 0.0, 44.846]], "sites_fractional": [["Si", 0.0019, 0.5014, 0.6085], ["Si", 0.1665, 0.8313, 0.6131], ["Si", 0.0009, 0.997, 0.6095], ["Si", 0.1686, 0.3351, 0.6092], ["Si", 0.334, 0.6651, 0.6117], ["Si", 0.3367, 0.1652, 0.6125], ["Si", 0.5008, 0.5008, 0.6131], ["Si", 0.6711, 0.8375, 0.6125], ["Si", 0.5009, 0.9963, 0.614], ["Si", 0.672, 0.3347, 0.6109], ["Si", 0.8341, 0.6646, 0.6102], ["Si", 0.8384, 0.1695, 0.6107], ["C", 0.17, 0.6686, 0.5972], ["C", 0.3344, 0.9979, 0.5984], ["C", 0.1693, 0.1669, 0.5973], ["C", 0.3362, 0.5005, 0.5974], ["C", 0.5016, 0.832, 0.5983], ["C", 0.5031, 0.3348, 0.5984], ["C", 0.6669, 0.6675, 0.5983], ["C", 0.8361, 0.0018, 0.597], ["C", 0.6683, 0.1655, 0.5982], ["C", 0.834, 0.4997, 0.5958], ["C", 0.0013, 0.831, 0.5971], ["C", 0.0026, 0.334, 0.596], ["Si", 0.1679, 0.6679, 0.5551], ["Si", 0.3335, 0.9992, 0.5559], ["Si", 0.1674, 0.1665, 0.555], ["Si", 0.3344, 0.5004, 0.555], ["Si", 0.5001, 0.8332, 0.5557], ["Si", 0.5005, 0.3337, 0.5556], ["Si", 0.666, 0.6666, 0.5556], ["Si", 0.8334, 0.0002, 0.5549], ["Si", 0.6664, 0.1659, 0.5555], ["Si", 0.8328, 0.4997, 0.5544], ["Si", 0.0005, 0.8326, 0.555], ["Si", 0.0002, 0.3329, 0.5543], ["C", 0.1667, 0.5, 0.541], ["C", 0.3333, 0.8333, 0.541], ["C", 0.1667, 1.0, 0.541], ["C", 0.3333, 0.3333, 0.541], ["C", 0.5, 0.6667, 0.541], ["C", 0.5, 0.1667, 0.541], ["C", 0.6667, 0.5, 0.541], ["C", 0.8333, 0.8333, 0.541], ["C", 0.6667, 1.0, 0.541], ["C", 0.8333, 0.3333, 0.541], ["C", 0.0, 0.6667, 0.541], ["C", 0.0, 0.1667, 0.541], ["Si", 0.1667, 0.5, 0.4988], ["Si", 0.3333, 0.8333, 0.4988], ["Si", 0.1667, 1.0, 0.4988], ["Si", 0.3333, 0.3333, 0.4988], ["Si", 0.5, 0.6667, 0.4988], ["Si", 0.5, 0.1667, 0.4988], ["Si", 0.6667, 0.5, 0.4988], ["Si", 0.8333, 0.8333, 0.4988], ["Si", 0.6667, 1.0, 0.4988], ["Si", 0.8333, 0.3333, 0.4988], ["Si", 0.0, 0.6667, 0.4988], ["Si", 0.0, 0.1667, 0.4988], ["C", 0.1667, 0.6667, 0.4847], ["C", 0.3333, 0.0, 0.4847], ["C", 0.1667, 0.1667, 0.4847], ["C", 0.3333, 0.5, 0.4847], ["C", 0.5, 0.8333, 0.4847], ["C", 0.5, 0.3333, 0.4847], ["C", 0.6667, 0.6667, 0.4847], ["C", 0.8333, 0.0, 0.4847], ["C", 0.6667, 0.1667, 0.4847], ["C", 0.8333, 0.5, 0.4847], ["C", 0.0, 0.8333, 0.4847], ["C", 0.0, 0.3333, 0.4847], ["Si", 0.1667, 0.6667, 0.4426], ["Si", 0.3333, 0.0, 0.4426], ["Si", 0.1667, 0.1667, 0.4426], ["Si", 0.3333, 0.5, 0.4426], ["Si", 0.5, 0.8333, 0.4426], ["Si", 0.5, 0.3333, 0.4426], ["Si", 0.6667, 0.6667, 0.4426], ["Si", 0.8333, 0.0, 0.4426], ["Si", 0.6667, 0.1667, 0.4426], ["Si", 0.8333, 0.5, 0.4426], ["Si", 0.0, 0.8333, 0.4426], ["Si", 0.0, 0.3333, 0.4426], ["C", 1.0, 0.5, 0.4287], ["C", 0.1667, 0.8333, 0.4287], ["C", 0.0, 0.0, 0.4287], ["C", 0.1667, 0.3333, 0.4287], ["C", 0.3333, 0.6667, 0.4287], ["C", 0.3333, 0.1667, 0.4287], ["C", 0.5, 0.5, 0.4287], ["C", 0.6667, 0.8333, 0.4287], ["C", 0.5, 1.0, 0.4287], ["C", 0.6667, 0.3333, 0.4287], ["C", 0.8333, 0.6667, 0.4287], ["C", 0.8333, 0.1667, 0.4287], ["Si", 1.0, 0.5, 0.3865], ["Si", 0.1667, 0.8333, 0.3865], ["Si", 0.0, 0.0, 0.3865], ["Si", 0.1667, 0.3333, 0.3865], ["Si", 0.3333, 0.6667, 0.3865], ["Si", 0.3333, 0.1667, 0.3865], ["Si", 0.5, 0.5, 0.3865], ["Si", 0.6667, 0.8333, 0.3865], ["Si", 0.5, 1.0, 0.3865], ["Si", 0.6667, 0.3333, 0.3865], ["Si", 0.8333, 0.6667, 0.3865], ["Si", 0.8333, 0.1667, 0.3865], ["C", 0.1667, 0.6667, 0.3724], ["C", 0.3333, 0.0, 0.3724], ["C", 0.1667, 0.1667, 0.3724], ["C", 0.3333, 0.5, 0.3724], ["C", 0.5, 0.8333, 0.3724], ["C", 0.5, 0.3333, 0.3724], ["C", 0.6667, 0.6667, 0.3724], ["C", 0.8333, 0.0, 0.3724], ["C", 0.6667, 0.1667, 0.3724], ["C", 0.8333, 0.5, 0.3724], ["C", 0.0, 0.8333, 0.3724], ["C", 0.0, 0.3333, 0.3724], ["H", 0.1667, 0.6667, 0.3486], ["H", 0.3333, 0.0, 0.3486], ["H", 0.1667, 0.1667, 0.3486], ["H", 0.3333, 0.5, 0.3486], ["H", 0.5, 0.8333, 0.3486], ["H", 0.5, 0.3333, 0.3486], ["H", 0.6667, 0.6667, 0.3486], ["H", 0.8333, 0.0, 0.3486], ["H", 0.6667, 0.1667, 0.3486], ["H", 0.8333, 0.5, 0.3486], ["H", 0.0, 0.8333, 0.3486], ["H", 0.0, 0.3333, 0.3486], ["Si", 0.9923, 0.4992, 0.9993], ["Si", 0.1669, 0.8342, 0.9992], ["Si", 0.9985, 0.0007, 0.9996], ["Si", 0.1603, 0.3329, 0.9964], ["Si", 0.336, 0.6675, 0.0005], ["Si", 0.3303, 0.1648, 1.0], ["Si", 0.4938, 0.494, 0.0004], ["Si", 0.6688, 0.8364, 0.0004], ["Si", 0.4971, 0.9975, 0.0003], ["Si", 0.6606, 0.33, 0.0009], ["Si", 0.8305, 0.6681, 0.0003], ["Si", 0.832, 0.1673, 0.9993], ["C", 0.1659, 0.6665, 0.0129], ["C", 0.3312, 0.9988, 0.0138], ["C", 0.164, 0.1677, 0.0126], ["C", 0.3292, 0.4974, 0.0134], ["C", 0.5001, 0.8333, 0.0143], ["C", 0.4964, 0.3306, 0.0146], ["C", 0.663, 0.6648, 0.0135], ["C", 0.8345, 0.0026, 0.014], ["C", 0.6649, 0.1656, 0.0137], ["C", 0.8274, 0.4998, 0.0139], ["C", 0.9989, 0.8336, 0.0134], ["C", 0.9967, 0.3336, 0.0133], ["Si", 0.1667, 0.6666, 0.0556], ["Si", 0.3328, 0.9995, 0.056], ["Si", 0.1659, 0.1673, 0.0554], ["Si", 0.3319, 0.4988, 0.0557], ["Si", 0.4999, 0.8331, 0.0562], ["Si", 0.4993, 0.3328, 0.0564], ["Si", 0.6658, 0.666, 0.056], ["Si", 0.8341, 0.001, 0.056], ["Si", 0.6667, 0.1666, 0.056], ["Si", 0.8321, 0.4998, 0.0561], ["Si", 0.9999, 0.8335, 0.0559], ["Si", 0.9997, 0.3332, 0.0555], ["C", 0.1667, 0.5, 0.0701], ["C", 0.3333, 0.8333, 0.0701], ["C", 0.1667, 1.0, 0.0701], ["C", 0.3333, 0.3333, 0.0701], ["C", 0.5, 0.6667, 0.0701], ["C", 0.5, 0.1667, 0.0701], ["C", 0.6667, 0.5, 0.0701], ["C", 0.8333, 0.8333, 0.0701], ["C", 0.6667, 1.0, 0.0701], ["C", 0.8333, 0.3333, 0.0701], ["C", 0.0, 0.6667, 0.0701], ["C", 0.0, 0.1667, 0.0701], ["Si", 0.1667, 0.5, 0.1123], ["Si", 0.3333, 0.8333, 0.1123], ["Si", 0.1667, 1.0, 0.1123], ["Si", 0.3333, 0.3333, 0.1123], ["Si", 0.5, 0.6667, 0.1123], ["Si", 0.5, 0.1667, 0.1123], ["Si", 0.6667, 0.5, 0.1123], ["Si", 0.8333, 0.8333, 0.1123], ["Si", 0.6667, 1.0, 0.1123], ["Si", 0.8333, 0.3333, 0.1123], ["Si", 0.0, 0.6667, 0.1123], ["Si", 0.0, 0.1667, 0.1123], ["C", 0.1667, 0.6667, 0.1264], ["C", 0.3333, 0.0, 0.1264], ["C", 0.1667, 0.1667, 0.1264], ["C", 0.3333, 0.5, 0.1264], ["C", 0.5, 0.8333, 0.1264], ["C", 0.5, 0.3333, 0.1264], ["C", 0.6667, 0.6667, 0.1264], ["C", 0.8333, 0.0, 0.1264], ["C", 0.6667, 0.1667, 0.1264], ["C", 0.8333, 0.5, 0.1264], ["C", 0.0, 0.8333, 0.1264], ["C", 0.0, 0.3333, 0.1264], ["Si", 0.1667, 0.6667, 0.1684], ["Si", 0.3333, 0.0, 0.1684], ["Si", 0.1667, 0.1667, 0.1684], ["Si", 0.3333, 0.5, 0.1684], ["Si", 0.5, 0.8333, 0.1684], ["Si", 0.5, 0.3333, 0.1684], ["Si", 0.6667, 0.6667, 0.1684], ["Si", 0.8333, 0.0, 0.1684], ["Si", 0.6667, 0.1667, 0.1684], ["Si", 0.8333, 0.5, 0.1684], ["Si", 0.0, 0.8333, 0.1684], ["Si", 0.0, 0.3333, 0.1684], ["C", 1.0, 0.5, 0.1824], ["C", 0.1667, 0.8333, 0.1824], ["C", 0.0, 0.0, 0.1824], ["C", 0.1667, 0.3333, 0.1824], ["C", 0.3333, 0.6667, 0.1824], ["C", 0.3333, 0.1667, 0.1824], ["C", 0.5, 0.5, 0.1824], ["C", 0.6667, 0.8333, 0.1824], ["C", 0.5, 1.0, 0.1824], ["C", 0.6667, 0.3333, 0.1824], ["C", 0.8333, 0.6667, 0.1824], ["C", 0.8333, 0.1667, 0.1824], ["Si", 1.0, 0.5, 0.2246], ["Si", 0.1667, 0.8333, 0.2246], ["Si", 0.0, 0.0, 0.2246], ["Si", 0.1667, 0.3333, 0.2246], ["Si", 0.3333, 0.6667, 0.2246], ["Si", 0.3333, 0.1667, 0.2246], ["Si", 0.5, 0.5, 0.2246], ["Si", 0.6667, 0.8333, 0.2246], ["Si", 0.5, 1.0, 0.2246], ["Si", 0.6667, 0.3333, 0.2246], ["Si", 0.8333, 0.6667, 0.2246], ["Si", 0.8333, 0.1667, 0.2246], ["C", 0.1667, 0.6667, 0.2386], ["C", 0.3333, 0.0, 0.2386], ["C", 0.1667, 0.1667, 0.2386], ["C", 0.3333, 0.5, 0.2386], ["C", 0.5, 0.8333, 0.2386], ["C", 0.5, 0.3333, 0.2386], ["C", 0.6667, 0.6667, 0.2386], ["C", 0.8333, 0.0, 0.2386], ["C", 0.6667, 0.1667, 0.2386], ["C", 0.8333, 0.5, 0.2386], ["C", 0.0, 0.8333, 0.2386], ["C", 0.0, 0.3333, 0.2386], ["H", 0.1667, 0.6667, 0.2625], ["H", 0.3333, 0.0, 0.2625], ["H", 0.1667, 0.1667, 0.2625], ["H", 0.3333, 0.5, 0.2625], ["H", 0.5, 0.8333, 0.2625], ["H", 0.5, 0.3333, 0.2625], ["H", 0.6667, 0.6667, 0.2625], ["H", 0.8333, 0.0, 0.2625], ["H", 0.6667, 0.1667, 0.2625], ["H", 0.8333, 0.5, 0.2625], ["H", 0.0, 0.8333, 0.2625], ["H", 0.0, 0.3333, 0.2625], ["O", 0.6702, 0.9362, 0.7208], ["Hf", 0.7729, 0.0158, 0.6799], ["N", 0.9419, 0.2895, 0.749], ["N", 0.6272, 0.4942, 0.9124], ["N", 0.3377, 0.167, 0.651], ["O", 0.5625, 0.1217, 0.7633], ["Hf", 0.6056, 0.9209, 0.8645], ["Hf", 0.6751, 0.5188, 0.6776], ["N", 0.5011, 0.994, 0.6524], ["O", 0.9964, 0.9929, 0.9619], ["O", 0.8294, 0.6533, 0.6466], ["N", 0.7257, 0.6982, 0.6998], ["O", 0.385, 0.0438, 0.7072], ["N", 0.0605, 0.1682, 0.8511], ["O", 0.7916, 0.4629, 0.8572], ["O", 0.9686, 0.9137, 0.8069], ["O", 0.1129, 0.4771, 0.6955], ["Nd", 0.5484, 0.6805, 0.9334], ["N", 0.6205, 0.1064, 0.8461], ["Hf", 0.0432, 0.8629, 0.7653], ["N", 0.1459, 0.3384, 0.9577], ["Hf", 0.1166, 0.6875, 0.8093], ["O", 0.5639, 0.7756, 0.7754], ["O", 0.0055, 0.9952, 0.6462], ["O", 0.1963, 0.3114, 0.7774], ["O", 0.0974, 0.5186, 0.8388], ["O", 0.8249, 0.162, 0.962], ["Hf", 0.0878, 0.2133, 0.735], ["N", 0.6798, 0.9961, 0.9055], ["O", 0.8372, 0.6767, 0.9623], ["O", 0.9949, 0.4955, 0.6441], ["Nd", 0.0418, 0.5454, 0.7416], ["Hf", 0.0104, 0.8354, 0.9373], ["O", 0.3349, 0.169, 0.9639], ["O", 0.8095, 0.7747, 0.7608], ["Nd", 0.6235, 0.5603, 0.8615], ["O", 0.5159, 0.1774, 0.9118], ["Hf", 0.3073, 0.5019, 0.6812], ["O", 0.8534, 0.1831, 0.6479], ["O", 0.6555, 0.6271, 0.8109], ["O", 0.7373, 0.1826, 0.6988], ["Hf", 0.2775, 0.256, 0.8598], ["Hf", 0.1561, 0.5226, 0.9426], ["O", 0.8043, 0.0588, 0.7853], ["Nd", 0.4161, 0.2293, 0.742], ["Hf", 0.1643, 0.1726, 0.6694], ["O", 0.2152, 0.8847, 0.7905], ["Hf", 0.3024, 0.602, 0.8635], ["O", 0.3547, 0.463, 0.8415], ["O", 0.4135, 0.661, 0.7103], ["N", 0.9793, 0.5062, 0.9615], ["O", 0.1461, 0.0671, 0.7503], ["Hf", 0.6492, 0.1162, 0.9355], ["O", 0.3435, 0.6646, 0.9629], ["Hf", 0.8007, 0.4868, 0.9354], ["O", 0.0836, 0.7844, 0.7268], ["Nd", 0.9682, 0.8166, 0.685], ["O", 0.486, 0.4792, 0.9637], ["Nd", 0.0065, 0.2764, 0.8057], ["O", 0.0073, 0.9449, 0.9001], ["O", 0.557, 0.3378, 0.7887], ["O", 0.2852, 0.2744, 0.9036], ["N", 0.259, 0.3126, 0.7057], ["O", 0.4973, 0.5028, 0.6509], ["O", 0.6521, 0.3252, 0.9633], ["O", 0.559, 0.3419, 0.7028], ["O", 0.955, 0.6599, 0.9102], ["Hf", 0.7077, 0.5389, 0.779], ["O", 0.4968, 0.3041, 0.8536], ["O", 0.8596, 0.5115, 0.6979], ["O", 0.7498, 0.8744, 0.8448], ["O", 0.1573, 0.8217, 0.6501], ["N", 0.1629, 0.5525, 0.8978], ["Nd", 0.9917, 0.1458, 0.9241], ["O", 0.5005, 0.994, 0.9641], ["Hf", 0.9926, 0.5692, 0.8737], ["Nd", 0.3236, 0.8236, 0.6842], ["O", 0.5399, 0.5221, 0.7521], ["O", 0.0469, 0.7436, 0.8495], ["O", 0.1972, 0.5894, 0.7822], ["O", 0.1735, 0.3382, 0.6468], ["O", 0.3276, 0.6521, 0.6486], ["Hf", 0.7291, 0.1184, 0.7464], ["O", 0.5048, 0.6863, 0.8823], ["O", 0.6907, 0.8619, 0.6486], ["O", 0.6812, 0.3405, 0.6485], ["N", 0.9719, 0.0701, 0.6995], ["Hf", 0.6441, 0.2639, 0.8741], ["O", 0.6819, 0.8448, 0.9646], ["N", 0.9388, 0.6176, 0.7828], ["O", 0.3868, 0.7941, 0.8449], ["Hf", 0.4477, 0.3085, 0.932], ["Nd", 0.3875, 0.54, 0.789], ["Hf", 0.9045, 0.3743, 0.678], ["O", 0.2387, 0.06, 0.8453], ["Hf", 0.5051, 0.166, 0.674], ["O", 0.1629, 0.841, 0.9622], ["Nd", 0.4523, 0.0985, 0.812], ["Hf", 0.6117, 0.7255, 0.7314], ["O", 0.8073, 0.3337, 0.9084], ["Hf", 0.0234, 0.9615, 0.8508], ["Hf", 0.7543, 0.859, 0.7984]]}, "definitions": "The barrier for holes is the channel's valence edge less the insulator's, and that for electrons is the insulator's conduction edge less the channel's. By our own rule, the glass's valence edge passes over one filled level for every 20 anions, which in oxides usually puts it 0.2 to 0.7 eV under the highest, and with nitrogen can put it further. Its conduction edge passes over up to as many empty levels that are spread over fewer than ten atoms.", "run_times": ["r²SCAN and HSE06 on the channel's crystal in our DFT code (8 atoms): 8 s on 16 vCPUs (Intel Xeon).", "melt, quench and vibrations of the glass with PET-MAD, 6 runs (99 atoms): 1,152 to 2,224 s each on 4 vCPUs (AMD EPYC, Intel Xeon).", "r²SCAN relaxation of the glass in our DFT code, 6 runs (99 atoms): 257 to 959 s each on 16 vCPUs (Intel Xeon).", "levels of the glass in our DFT code, once with HSE06 and twice with dielectric-dependent PBE0, 6 runs (99 atoms): 677 to 1,333 s each on 16 vCPUs (Intel Xeon).", "melt and quench of the insulator on the channel with PET-MAD, 10 runs (270 atoms): 769 to 2,527 s each on 16 vCPUs (AMD EPYC, Intel Xeon).", "r²SCAN relaxation of the stack in our DFT code, 10 runs (366 atoms): 341 to 886 s each on 16 vCPUs (Intel Xeon)."]}